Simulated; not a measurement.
{"material": "Lu on Cd₂SeTe(001)", "family": "semiconductors under one contact", "design": {"semiconductor": "Cd2SeTe", "face": "(001)", "contact": "Lu"}, "name": "Lu on Cd₂SeTe(001)", "semiconductor": "Cd2SeTe", "semiconductor_face": "(001)", "contact": "Lu", "contact_structure": "hcp", "contact_space_group": "P6_3/mmc", "spin": "none, so any magnetic order is left out", "terminating_element": null, "segregated_element": null, "method": "Periodic cells of alternating semiconductor and contact, each with two interfaces and its own orientation of the contact, which takes the strain. The learned potential PET-MAD chose each cell's endings and arrangement. Our DFT code then relaxed all but the semiconductor's middle in r²SCAN (PAW, 480 eV). A barrier joins r²SCAN's Fermi level to the bulk's HSE06 band edges through the electrostatic potential in that middle, with spin–orbit coupling in the valence edge. It and the interface energy are means of the cell's two interfaces. The interface energy is against the bulk semiconductor and the strained contact, whose strain energy is the learned potential's, at the chemical potentials given, which are in the middle of any range that is left free, and against the pure element for any added atoms. That with no reservoir has each cell at the potentials that favour it least, of those that the two crystals allow with the difference between the two mixed elements held as given. A relaxation has settled once its forces are under 0.12 eV/Å and the next step promises under 0.03 eV, or once they are under 0.35 eV/Å and two steps have gained under 0.03 eV.", "check_against_measurements": {"summary": "The calculated electron barriers were compared with 84 published values, for cleanly laid metals and a few silicides on 16 semiconductors, and their difference between two semiconductors under one contact was 0.42 eV off (root mean square), or 0.38 eV without two partly finished cases. Diamond, SiC, GaN and ZnO were then set aside, as their barriers had been 0.6 to 1.2 eV off in separate checks of changing the contact, and on the other eleven it was 0.30 eV off, against 0.58 eV for predicting none, with barriers that were 0.16 eV too low on average, and nearly 0.4 eV on ZnS, ZnTe and CdTe. The difference between two contacts on one III–V crystal was worse than predicting none, and so was that between two nitrides or other such compounds on Si or Ge. On Ge, counting a later comparison, six of the seven contacts that were calculated under 0.35 eV measure 0.49 to 0.60. The ordered alloys, InAs, GaSb, AlSb, AlP, BP, BAs, BeTe, CdSe, the polar faces of CdS, compound contacts on any of these but Si and Ge, hole barriers, interface energies and the effect of changing the face are unchecked.", "properties": {"electron barrier": {"bar": "missed, with an error in a change of 0.42 eV, against a bar of 0.40 and 1.50 for predicting no change, once two partly finished cases are counted", "least_change_taken_as_resolved": "0.45 eV"}}, "failed": {"a barrier's change between two contacts on one III–V crystal": "an error in a change of 0.22 eV, against a bar of 0.40 and 0.17 for predicting no change", "a barrier's change between two nitrides or other such compounds on Si or Ge": "an error in a change of 0.36 eV, against a bar of 0.40 and 0.26 for predicting no change"}}, "known_limit": "Where our DFT code holds a lanthanide's 4f shell in the core, it uses pslibrary's PAW files with an added f projector. That projector was set by agreement with VASP, so a repeat in VASP isn't wholly independent.", "notes": ["the 4f electrons of Lu are held in the core, as for a trivalent atom", "every interface is clean and at 0 K; the search lets the outer 3 to 4 Å of each crystal mix, which for a reactive metal can take up most or all of the contact, as that may be only 11 Å thick", "the search is short and can miss the lowest arrangement, and the barriers have no image lowering or band bending", "the k-mesh is shifted to leave out the zone's centre, so states at a band's very edge aren't sampled; a negative barrier means that the Fermi level lies in the band, and its size is rough", "VASP supplied the band edges' small steps from the k-mesh to the true extrema, and the spin–orbit shift", "the two mixed elements' chemical potentials differ as the energies of formation of CdSe and CdTe do, or as nearly as the contact allows", "Cd₂SeTe is an ordered crystal, which stands for the alloy with equal parts", "a parent compound's calculated gap is 0.2 to 0.4 eV too narrow, so this crystal's is probably narrower than the real alloy's"], "caution": "Some of these results are doubtful; see the notes after them.", "electron_barrier_eV": -0.19, "hole_barrier_eV": 1.28, "hse06_band_gap_eV": 1.1, "interface_energy_J_per_m2": -2.14, "interface_energy_with_no_reservoir_J_per_m2": -1.71, "values_are": "means over the cells", "cells_without_a_result": 0, "barrier_standard_error_eV": 0.15, "barrier_standard_error_is": "from the difference between a cell's two interfaces", "chemical_potentials_against_the_elements_eV": {"Cd": -0.55, "Se": -0.95, "Te": -0.55, "Lu": 0.0}, "cells": [{"contact_face": "(10-11)", "contact_strains_percent": [-1.3, -6.8], "area_angstrom2": 60.8, "formula": "Cd23Lu33Se17Te12", "electron_barrier_eV": -0.19, "hole_barrier_eV": 1.28, "interface_energy_J_per_m2": -2.14, "rough_electron_barriers_at_the_semiconductors_upper_and_lower_faces_from_the_field_in_its_middle_eV": [-0.34, -0.03], "depth_of_the_deepest_atom_whose_bonding_differs_from_the_bulks_angstrom": 4.8, "k_mesh": [4, 4, 1], "largest_force_eV_per_angstrom": 0.102, "relaxation_settled": true, "thickest_mixed_layer_angstrom": 4.4, "contact_atoms": 33, "contact_atoms_over_3.6_angstrom_from_the_semiconductors": 13, "structure_from_the_learned_potential": {"lattice_angstrom": [[4.5, 4.501, 0.0], [-9.0, 4.501, 0.0], [-0.381, -1.531, 40.697]], "species": ["Lu", "Lu", "Lu", "Lu", "Lu", "Lu", "Se", "Lu", "Cd", "Lu", "Lu", "Lu", "Se", "Se", "Se", "Cd", "Lu", "Cd", "Lu", "Lu", "Te", "Te", "Te", "Cd", "Cd", "Cd", "Se", "Se", "Se", "Cd", "Cd", "Cd", "Te", "Te", "Te", "Cd", "Cd", "Cd", "Se", "Se", "Se", "Cd", "Cd", "Cd", "Te", "Te", "Te", "Cd", "Cd", "Cd", "Se", "Se", "Se", "Cd", "Cd", "Cd", "Te", "Te", "Te", "Cd", "Lu", "Lu", "Cd", "Se", "Se", "Se", "Se", "Lu", "Lu", "Lu", "Lu", "Lu", "Lu", "Lu", "Lu", "Lu", "Lu", "Lu", "Lu", "Lu", "Lu", "Lu", "Lu", "Lu", "Lu"], "cartesian_positions_angstrom": [[-4.131, 2.305, -19.278], [-1.07, 0.793, -19.164], [-7.113, 3.796, -19.102], [-4.172, 5.556, -18.941], [1.713, 2.689, -18.95], [-1.304, 3.994, -18.667], [-6.272, 5.366, -16.984], [1.328, 5.337, -16.601], [-1.766, 6.206, -16.621], [-4.973, 7.643, -16.294], [0.146, 2.07, -16.152], [-4.032, 4.068, -15.904], [-2.092, 2.564, -14.516], [1.735, 3.582, -14.43], [-8.307, 4.562, -14.312], [-3.26, 6.112, -13.76], [-0.6, 4.456, -13.197], [-5.307, 3.202, -13.096], [-6.494, 5.931, -12.886], [3.148, 5.073, -12.55], [0.761, 6.168, -11.126], [-4.515, 7.211, -11.13], [0.306, 2.369, -10.982], [-5.703, 4.307, -10.388], [-0.082, 0.095, -8.996], [-0.179, 4.568, -8.957], [-6.724, 4.505, -7.889], [2.17, 4.494, -7.728], [-2.452, 4.499, -7.857], [-2.25, 6.751, -6.324], [-6.75, 6.751, -6.324], [-2.25, 2.25, -6.324], [0.0, 6.751, -4.631], [-4.5, 6.751, -4.631], [0.0, 2.25, -4.631], [-4.5, 4.501, -2.94], [0.0, 0.0, -2.94], [0.0, 4.501, -2.94], [-6.75, 4.501, -1.47], [2.25, 4.501, -1.47], [-2.25, 4.501, -1.47], [-2.25, 6.751, 0.0], [-6.75, 6.751, 0.0], [-2.25, 2.25, 0.0], [0.0, 6.751, 1.693], [-4.5, 6.751, 1.693], [0.0, 2.25, 1.693], [-4.5, 4.501, 3.384], [0.0, 0.0, 3.384], [0.0, 4.501, 3.384], [-6.75, 4.501, 4.854], [2.25, 4.501, 4.854], [-2.25, 4.501, 4.854], [-2.25, 6.751, 6.324], [-6.75, 6.751, 6.324], [-2.25, 2.25, 6.324], [0.02, 6.779, 8.198], [-4.51, 7.024, 8.06], [-0.029, 2.353, 7.987], [-3.079, 4.721, 9.159], [-1.981, 1.736, 9.947], [-0.994, 6.045, 10.946], [-4.453, 6.953, 10.961], [1.022, 4.07, 11.222], [-6.338, 4.03, 11.945], [-3.259, 2.939, 12.033], [-0.369, 1.084, 12.059], [2.11, 2.034, 13.002], [-0.892, 3.609, 13.414], [-3.894, 5.135, 13.474], [1.862, 5.305, 13.762], [-4.042, 8.244, 13.891], [-1.06, 6.835, 14.147], [-0.106, 1.655, 16.128], [-3.058, 3.169, 16.223], [-6.112, 4.713, 16.172], [2.745, 3.382, 16.359], [-0.199, 4.867, 16.551], [-3.239, 6.4, 16.563], [-2.248, 1.208, 18.864], [-5.302, 2.723, 18.818], [-8.277, 4.226, 18.834], [0.568, 2.971, 19.142], [-2.43, 4.443, 19.206], [-5.435, 5.99, 19.169]]}, "structure_relaxed_in_r2scan": {"lattice_angstrom": [[4.5, 4.501, 0.0], [-9.0, 4.501, 0.0], [-0.396, -1.69, 40.819]], "species": ["Lu", "Lu", "Lu", "Lu", "Lu", "Lu", "Se", "Lu", "Cd", "Lu", "Lu", "Lu", "Se", "Se", "Se", "Cd", "Lu", "Cd", "Lu", "Lu", "Te", "Te", "Te", "Cd", "Cd", "Cd", "Se", "Se", "Se", "Cd", "Cd", "Cd", "Te", "Te", "Te", "Cd", "Cd", "Cd", "Se", "Se", "Se", "Cd", "Cd", "Cd", "Te", "Te", "Te", "Cd", "Cd", "Cd", "Se", "Se", "Se", "Cd", "Cd", "Cd", "Te", "Te", "Te", "Cd", "Lu", "Lu", "Cd", "Se", "Se", "Se", "Se", "Lu", "Lu", "Lu", "Lu", "Lu", "Lu", "Lu", "Lu", "Lu", "Lu", "Lu", "Lu", "Lu", "Lu", "Lu", "Lu", "Lu", "Lu"], "cartesian_positions_angstrom": [[-4.109, 2.347, -19.293], [-1.05, 0.824, -19.204], [-7.094, 3.82, -19.126], [-4.117, 5.567, -18.943], [1.78, 2.708, -18.976], [-1.224, 3.999, -18.676], [-6.253, 5.393, -17.016], [1.344, 5.296, -16.579], [-1.782, 6.148, -16.616], [-4.95, 7.616, -16.231], [0.118, 2.043, -16.163], [-4.062, 4.031, -15.9], [-2.1, 2.531, -14.485], [1.725, 3.562, -14.41], [-8.236, 4.556, -14.295], [-3.366, 6.034, -13.759], [-0.6, 4.414, -13.197], [-5.391, 3.15, -13.075], [-6.516, 5.949, -12.827], [3.168, 5.063, -12.587], [0.744, 6.178, -11.141], [-4.507, 7.215, -11.127], [0.276, 2.366, -10.961], [-5.766, 4.271, -10.397], [-0.087, 0.08, -9.009], [-0.187, 4.588, -8.993], [-6.745, 4.505, -7.834], [2.161, 4.499, -7.71], [-2.444, 4.498, -7.823], [-2.25, 6.751, -6.324], [-6.75, 6.751, -6.324], [-2.25, 2.25, -6.324], [0.0, 6.751, -4.631], [-4.5, 6.751, -4.631], [0.0, 2.25, -4.631], [-4.5, 4.501, -2.94], [0.0, 0.0, -2.94], [0.0, 4.501, -2.94], [-6.75, 4.501, -1.47], [2.25, 4.501, -1.47], [-2.25, 4.501, -1.47], [-2.25, 6.751, 0.0], [-6.75, 6.751, 0.0], [-2.25, 2.25, 0.0], [0.0, 6.751, 1.693], [-4.5, 6.751, 1.693], [0.0, 2.25, 1.693], [-4.5, 4.501, 3.384], [0.0, 0.0, 3.384], [0.0, 4.501, 3.384], [-6.75, 4.501, 4.854], [2.25, 4.501, 4.854], [-2.25, 4.501, 4.854], [-2.25, 6.751, 6.324], [-6.75, 6.751, 6.324], [-2.25, 2.25, 6.324], [0.036, 6.807, 8.185], [-4.512, 7.066, 8.034], [-0.023, 2.422, 7.962], [-3.027, 4.732, 9.131], [-1.973, 1.736, 9.94], [-0.959, 6.09, 10.948], [-4.413, 6.932, 10.948], [1.081, 4.125, 11.203], [-6.327, 4.07, 11.922], [-3.243, 3.004, 11.98], [-0.353, 1.18, 12.067], [2.136, 2.068, 12.922], [-0.865, 3.667, 13.393], [-3.867, 5.142, 13.499], [1.853, 5.385, 13.758], [-4.019, 8.299, 13.865], [-1.07, 6.856, 14.138], [-0.218, 1.602, 16.156], [-3.138, 3.163, 16.233], [-6.165, 4.677, 16.203], [2.682, 3.304, 16.268], [-0.226, 4.851, 16.576], [-3.263, 6.363, 16.579], [-2.297, 1.178, 18.911], [-5.34, 2.71, 18.908], [-8.329, 4.18, 18.884], [0.618, 2.883, 19.181], [-2.403, 4.379, 19.29], [-5.394, 5.902, 19.229]]}}], "notes_on_the_results": {"notes": ["in cell 1 the two interfaces together are rich in the semiconductor's anions, as the search could choose among a face's endings and add atoms; a real contact with fewer to draw on could have another barrier", "at electron barriers under 0.14 eV the Fermi level is inside r²SCAN's own conduction band, whose electrons may hold the barrier up", "in its cell the two crystals have mixed, so the interface isn't abrupt: the barrier there is that of the mixed layer found, and not of the contact's own crystal and face, and the interface energy includes the heat of that reaction, as far as this thin cell and short search let it go", "the search could add or remove atoms at the chemical potentials given, as if from a reservoir, and the interface energy includes what that gained; had the two crystals been their only source, with pure elements left over or the alloy's proportions shifted, the same cells would give −1.71 J/m², or less if those elements reacted in turn", "along (001) this ordered alloy is a stack of pure planes, and the search tried only three of each face's four endings, so which parent compound's layer meets the contact, and a surplus of up to a plane, may come from that limit or from only a slight preference"]}, "run_times": ["structure search with the learned potential PET-MAD, 2 runs (85 to 143 atoms): 436 to 999 s each on 16 vCPUs (AMD EPYC, Intel Xeon).", "r²SCAN relaxation in our DFT code (85 atoms): 333 s on 16 vCPUs (AMD EPYC).", "r²SCAN single point in our DFT code (85 atoms): 886 s on 16 vCPUs (AMD EPYC)."]}